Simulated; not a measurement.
{"formula": "Sc4HfN4", "space_group": "I4/m", "property": "band gap", "method": {"name": "HSE06, without phonons or spin–orbit coupling", "program": "dft", "known_error": "In our tests HSE06 closed several narrow gaps, of up to 0.3 eV, and an optical one of 0.75 eV. A zero can also be false where the real crystal has a lower symmetry."}, "notes": ["The calculation keeps the crystal's symmetry, so it could miss a gap that needs orbitals or charges to order, or atoms to pair."], "structure": {"cell": {"a": 7.157, "c": 4.5}, "sites": [["Sc", "8h", 0.1875, 0.3914, 0], ["Hf", "2a", 0, 0, 0], ["N", "8h", 0.0972, 0.7061, 0]], "relaxed_in": "r²SCAN", "starting_structure": "a calculated one from the Alexandria database"}, "values": {"band_gap_eV": 0.0}, "ground_state": {"method": "r²SCAN", "program": "dft", "energy_above_hull_meV_per_atom": 58, "band_gap_eV": 0.0, "band_gap_with_spin_orbit_eV": 0.0, "magnetic_order": "none"}, "run_times": {"this_property": ["HSE06 single point with band energies (9 atoms, 192 k-points, bands at 4 k-points): 2.0 min on 16 vCPUs (AMD EPYC)."]}}